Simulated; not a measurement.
{"formula": "BaSr2Ag2", "space_group": "P4/mbm", "property": "Bader charges", "method": {"name": "r²SCAN, with Bader's analysis of the density", "program": "our DFT code", "known_error": "In our tests on over 100 crystals, our DFT code's and VASP's mean charges of an element differed by 0.01 e in the median, and by about 0.3 e at most, in perchlorates, where our DFT code's match a calculation with all the electrons."}, "notes": ["A Bader charge is not an oxidation state: in a salt it's usually smaller, and in an alloy it also counts how the atoms share the space.", "Our own script averages the atoms' charges, and gives any maximum of the density on a bond between two like atoms of a non-metal or metalloid to those atoms.", "Electrons between the atoms, as in an electride, count as an atom's unless the density has a maximum there."], "values": {"mean_charges_e": {"Ba": 0.51, "Sr": 1.19, "Ag": -1.44}, "mean_basin_volumes_Å3": {"Ba": 42.5, "Sr": 25.8, "Ag": 43.3}}, "structure": {"cell": {"a": 8.639, "c": 4.838}, "sites": [["Ba", "2a", 0, 0, 0], ["Sr", "4h", 0.1641, 0.6641, 0.5], ["Ag", "4g", 0.3835, 0.8835, 0]], "relaxed_in": "r²SCAN", "starting_structure": "a calculated one from the Alexandria database"}, "ground_state": {"method": "r²SCAN", "program": "our DFT code", "energy_above_hull_meV_per_atom": 29, "magnetic_order": "none"}, "run_times": {"this_property": ["Our DFT code, r²SCAN single point with Bader charges (10 atoms, 250 k-points): 33 s on 4 vCPUs (AMD EPYC)."]}}